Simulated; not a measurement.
{"material": "amorphous Hf₆₂Zr₂₁Al₁₇ oxide", "family": "amorphous high-κ oxides", "design": {"base": "Hf", "second": "Al", "second_percent": 17, "third": "Zr", "third_percent": 21, "fourth": null, "fourth_percent": 0, "nitrogen": 0}, "nominal_atomic_percent": {"Al": 5.83, "Hf": 21.27, "O": 65.69, "Zr": 7.2}, "method": "One cell of this glass, which learned potentials quenched from the melt and DFT then relaxed. One cell's values scatter about the glass's. Springs kept the hot anions from pairing. So fast a quench leaves more disorder than a real glass has, and the composition may really crystallise or unmix. VASP then calculated the cells in r²SCAN+rVV10 at one k-point, without spin. A cell counts as relaxed if no force is over 0.15 eV/Å. A learned potential proposes how the ions follow a strain or a field, and directions in which it slides are pinned. That can leave one cell's modulus a fifth too high. The moduli are Voigt's averages, an upper bound. Neighbours are counted within 1.32 times the cation's usual distance to its three nearest anions, and their means are over the cations. The mean bond length averages each kind of bond's median. The formation energy is from the elements' crystals and molecules, whose runs had their own cutoff and k-meshes, with no correction. The electrons' responses are plain r²SCAN's. The spectrum is of independent electrons on a finer mesh, with the empty bands raised by HSE06's shift. Tauc's line is fitted where α is 30,000 to 200,000 per cm, and no gap is given where it ends well below the cells' lowest transitions. The index is at 633 nm, from ε∞ in a finite field, with that spectrum's dispersion.", "check_against_measurements": {"summary": "Against measurements on dense films and bulk glasses of oxides and oxynitrides, this method's mean error, and its root-mean-square error in a change, were: density 1% low and 5% (45 cases); Young's modulus 18% low and 21% (29 cases); index 1% high and 3% (34 cases); dielectric constant κ 3% low and 37% (76 cases); Tauc gap 13% low and 23% (31 cases, and 1 with no value). Over amorphous materials of all sorts, they were 1% high and 2% for 50 bond lengths, and 1% high and 13% for 53 coordination numbers. No formation energy or thermal conductivity was compared.", "properties": {"density": {"bar": "met", "least_change_taken_as_resolved": "12%"}, "Young's modulus": {"bar": "missed, with an error in a change of 21% (23% among films), against a bar of 11% and 64% for predicting no change", "least_change_taken_as_resolved": "26%"}, "refractive index": {"bar": "missed, with an error in a change of 4.1% among films, against a bar of 3.5% and 19% for predicting no change", "least_change_taken_as_resolved": "7%"}, "dielectric constant κ": {"bar": "missed, with an error in a change of 37% (45% among films), against a bar of 15% and 90% for predicting no change", "least_change_taken_as_resolved": "57%"}, "Tauc gap": {"bar": "missed, with an error in a change of 23%, against a bar of 9% and 39% for predicting no change", "least_change_taken_as_resolved": "26%"}, "mean bond length": {"bar": "missed, with an error in a change of 2.7% among films, against a bar of 2% and 22% for predicting no change", "least_change_taken_as_resolved": "4%"}, "mean coordination number": {"bar": "missed, with an error in a change of 13% (15% among films), against a bar of 10% and 69% for predicting no change", "least_change_taken_as_resolved": "17%"}}}, "atoms_in_the_cell": {"Al": 6, "Hf": 21, "O": 65, "Zr": 7}, "density_g_per_cm3": 7.852, "youngs_modulus_gpa": 153.144, "mean_coordination": 6.118, "mean_bond_length_angstrom": 2.074, "formation_energy_ev_per_atom": -3.637, "bulk_modulus_gpa": 133.804, "shear_modulus_gpa": 58.486, "failures": [], "structure_from_the_learned_potential": {"cubic_cell_side_angstrom": 10.592, "positions_angstrom": {"Al": [[10.202, 7.091, 4.158], [7.732, 8.799, 9.661], [6.242, 4.828, 6.554], [7.779, 2.948, 0.693], [7.3, 5.957, 0.9], [9.889, 7.236, 9.538]], "Hf": [[9.966, 1.19, 2.577], [6.033, 3.803, 3.276], [2.899, 1.08, 7.799], [8.162, 7.114, 6.467], [5.769, 1.754, 5.925], [2.033, 3.412, 2.733], [2.595, 0.686, 0.703], [2.413, 8.482, 9.523], [9.08, 4.06, 8.439], [4.966, 9.145, 6.798], [8.168, 9.84, 4.564], [5.354, 3.756, 9.168], [0.879, 6.114, 6.866], [3.059, 3.98, 6.08], [6.111, 0.496, 2.407], [0.35, 8.833, 1.456], [5.78, 0.264, 9.514], [10.283, 5.069, 1.284], [5.845, 7.413, 3.933], [5.27, 6.993, 9.319], [2.585, 7.588, 4.32]], "O": [[8.652, 7.837, 4.495], [9.592, 3.525, 6.526], [2.208, 9.253, 0.922], [9.668, 9.953, 6.039], [8.676, 7.937, 8.352], [1.729, 1.396, 3.029], [0.741, 7.76, 5.459], [4.027, 0.396, 2.218], [9.533, 1.954, 8.465], [5.4, 1.954, 3.909], [4.397, 7.916, 5.256], [6.92, 8.743, 6.043], [7.764, 5.356, 7.451], [6.304, 3.146, 7.348], [1.286, 7.719, 7.92], [2.948, 9.827, 6.979], [2.233, 9.56, 4.514], [1.75, 1.624, 9.388], [3.621, 3.029, 8.037], [9.344, 9.004, 0.031], [5.133, 2.01, 10.065], [7.66, 3.811, 4.424], [8.954, 1.654, 0.78], [2.476, 2.688, 0.872], [3.574, 10.387, 9.623], [6.54, 9.183, 3.326], [10.554, 3.983, 10.112], [3.794, 7.315, 0.04], [1.597, 3.805, 4.684], [5.092, 0.59, 7.553], [10.526, 3.325, 2.441], [8.192, 4.436, 1.504], [9.048, 6.336, 0.29], [9.935, 1.943, 4.505], [0.482, 0.37, 0.938], [7.842, 10.589, 9.237], [7.987, 0.762, 3.157], [0.912, 7.551, 2.943], [6.25, 10.187, 0.697], [6.255, 5.933, 2.508], [3.882, 7.878, 8.154], [5.224, 5.485, 7.92], [6.601, 6.227, 5.43], [6.082, 8.835, 8.659], [3.95, 7.084, 2.909], [9.84, 5.648, 3.196], [9.935, 9.789, 3.05], [3.556, 4.685, 10.052], [9.798, 5.919, 5.653], [6.428, 2.517, 1.734], [4.981, 10.476, 5.166], [0.703, 9.885, 8.836], [7.499, 3.544, 9.65], [2.595, 5.981, 5.648], [7.616, 0.947, 5.848], [0.814, 7.405, 10.488], [6.871, 7.492, 10.581], [5.034, 4.08, 5.362], [10.136, 5.833, 8.404], [1.053, 0.981, 6.755], [5.769, 5.268, 0.087], [3.397, 1.913, 5.781], [1.794, 5.15, 1.562], [1.654, 4.397, 7.587], [4.015, 4.152, 2.721]], "Zr": [[0.954, 9.457, 6.713], [3.911, 5.677, 1.316], [3.295, 0.558, 4.166], [9.805, 0.45, 9.803], [9.631, 1.447, 6.461], [1.949, 3.618, 9.599], [9.621, 4.01, 4.489]]}}, "structure_relaxed_by_dft": {"cubic_cell_side_angstrom": 10.573, "positions_angstrom": {"Al": [[10.172, 7.078, 4.142], [7.708, 8.81, 9.662], [6.231, 4.813, 6.546], [7.767, 2.945, 0.695], [7.291, 5.959, 0.911], [9.86, 7.236, 9.519]], "Hf": [[9.956, 1.196, 2.568], [6.015, 3.806, 3.274], [2.886, 1.067, 7.79], [8.146, 7.096, 6.459], [5.766, 1.753, 5.902], [2.025, 3.409, 2.737], [2.612, 0.68, 0.701], [2.415, 8.475, 9.486], [9.062, 4.048, 8.429], [4.96, 9.124, 6.781], [8.163, 9.827, 4.531], [5.337, 3.749, 9.166], [0.864, 6.092, 6.852], [3.056, 3.972, 6.094], [6.1, 0.497, 2.384], [0.355, 8.815, 1.451], [5.786, 0.28, 9.475], [10.27, 5.077, 1.282], [5.86, 7.411, 3.939], [5.267, 6.979, 9.304], [2.595, 7.551, 4.311]], "O": [[8.611, 7.812, 4.46], [9.58, 3.519, 6.519], [2.216, 9.235, 0.914], [9.648, 9.917, 6.028], [8.646, 7.935, 8.343], [1.722, 1.397, 3.035], [0.733, 7.724, 5.432], [4.021, 0.393, 2.215], [9.516, 1.96, 8.451], [5.381, 1.942, 3.895], [4.39, 7.898, 5.243], [6.891, 8.708, 6.011], [7.743, 5.343, 7.452], [6.284, 3.132, 7.338], [1.302, 7.702, 7.884], [2.947, 9.8, 6.972], [2.23, 9.523, 4.511], [1.724, 1.607, 9.379], [3.6, 3.014, 8.036], [9.328, 9.01, 0.033], [5.088, 2.002, 10.063], [7.639, 3.778, 4.435], [8.952, 1.663, 0.773], [2.455, 2.679, 0.878], [3.573, 10.368, 9.595], [6.52, 9.194, 3.314], [10.526, 3.99, 10.088], [3.782, 7.304, 0.034], [1.58, 3.802, 4.689], [5.08, 0.59, 7.53], [10.507, 3.321, 2.437], [8.191, 4.433, 1.492], [9.035, 6.354, 0.309], [9.917, 1.924, 4.5], [0.495, 0.366, 0.949], [7.844, 0.022, 9.204], [7.98, 0.771, 3.136], [0.91, 7.519, 2.923], [6.253, 10.157, 0.672], [6.288, 5.924, 2.532], [3.886, 7.854, 8.13], [5.202, 5.461, 7.906], [6.584, 6.205, 5.432], [6.067, 8.833, 8.651], [3.966, 7.074, 2.901], [9.818, 5.634, 3.193], [9.921, 9.766, 3.051], [3.548, 4.673, 10.031], [9.76, 5.907, 5.64], [6.416, 2.518, 1.73], [4.964, 10.458, 5.154], [0.731, 9.86, 8.823], [7.471, 3.531, 9.634], [2.597, 5.96, 5.639], [7.603, 0.928, 5.828], [0.811, 7.396, 10.455], [6.858, 7.483, 10.563], [5.029, 4.064, 5.35], [10.107, 5.838, 8.386], [1.047, 0.971, 6.738], [5.755, 5.267, 0.099], [3.389, 1.918, 5.779], [1.796, 5.147, 1.559], [1.639, 4.384, 7.58], [4.002, 4.147, 2.722]], "Zr": [[0.958, 9.425, 6.673], [3.872, 5.676, 1.308], [3.284, 0.56, 4.172], [9.82, 0.464, 9.789], [9.605, 1.435, 6.45], [1.938, 3.601, 9.585], [9.609, 3.997, 4.484]]}}, "run_times": ["melt and quench on the learned potential PET-MAD-S 1.6 (with VASP's single points, to correct its pressure), 6 runs (97 to 99 atoms): 5,259 to 10,462 s each on 4 vCPUs (AMD EPYC).", "r²SCAN+rVV10 relaxation in VASP, 6 runs (97 to 99 atoms): 235 to 561 s each on 16 vCPUs (AMD EPYC, Intel Xeon).", "r²SCAN response to a field in VASP, 4 runs (99 atoms): 1,189 to 1,551 s each on 16 vCPUs (AMD EPYC, Intel Xeon).", "r²SCAN+rVV10 force constants in VASP, 4 runs (99 atoms): 326 to 1,292 s each on 16 vCPUs (AMD EPYC, Intel Xeon).", "r²SCAN+rVV10 elastic constants in VASP, 6 runs (97 to 99 atoms): 775 to 1,375 s each on 16 vCPUs (AMD EPYC, Intel Xeon).", "HSE06 levels in VASP, 4 runs (99 atoms): 188 to 300 s each on 16 vCPUs (AMD EPYC, Intel Xeon).", "r²SCAN optical spectrum in VASP, 4 runs (99 atoms): 513 to 1,183 s each on 16 vCPUs (AMD EPYC, Intel Xeon)."]}